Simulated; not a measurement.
{"formula": "LiLa2RuO6", "space_group": "P2_1/c", "property": "lattice thermal conductivity", "of": {"temperature_K": 300}, "method": {"name": "the phonons' Boltzmann equation with three-phonon, four-phonon and isotope scattering but none by spins, and wave-like tunnelling between branches, on forces from r²SCAN", "program": "The DFT code, phono3py 4.13 and FourPhonon 1.3, with our own scripts for the force constants", "known_error": "In our test of r²SCAN near 300 K on 44 crystals that are bonded in three dimensions, it lay typically 13% above single crystals' measured values and 50% above polycrystals', and one in ten was off by a factor of 2. None of those was a metal or a magnet, or held hydrogen."}, "notes": ["The conductivity is a mean over directions, for the perfect lattice as it is at 0 K, whether or not that survives to this temperature.", "The force constants were fitted to the forces in 36 randomly displaced supercells, with Born charges found by perturbation theory with PBEsol+U, on the crystal as relaxed in that, with a U of 3.5 eV on Ru.", "The strongest bonds set the cubic forces' share, which says little of a loosely held atom.", "The carriers' medians are weighted by the heat that each mode carries, and that of the free path needn't be the product of the other two. These medians follow whichever modes still carry the heat, so more scattering can raise them.", "Branches are counted from the lowest at each wavevector.", "The phonons' mesh has 315 wavevectors, and a listed mode's share of the heat is that of all its equivalent wavevectors together. The modes nearest Γ also stand for the longer waves that the mesh misses, so their shares, and those of the lowest frequencies, depend on the mesh.", "Tunnelling between branches is in the conductivity, and is left out of the shares of the heat and of the medians.", "The heat capacity and the diffusivity too are the vibrations' alone.", "Wavevectors q are in the reciprocal axes of the conventional cell.", "The remaining notes are on the crystal's structure and ground state.", "r²SCAN can choose the wrong magnetic order, or give one to a crystal that really has none."], "caution": "The crystal's structure or ground state is in some doubt; see the notes after the results.", "structure": {"cell": {"a": 5.548, "b": 5.648, "c": 9.599, "beta": 125.25}, "sites": [["Li", "2a", 0, 0, 0], ["La", "4e", 0.2404, 0.047, 0.7489], ["Ru", "2d", 0.5, 0, 0.5], ["O", "4e", 0.1769, 0.1981, 0.4589], ["O", "4e", 0.2604, 0.7184, 0.4565], ["O", "4e", 0.338, 0.0195, 0.2582]], "relaxed_in": "r²SCAN", "starting_structure": "a measured one from the Crystallography Open Database"}, "values": {"conductivity_W_per_m_K": 3.3, "conductivity_by_axis_W_per_m_K": {"a": 3.5, "b": 2.4, "c": 3.7}, "principal_conductivities_W_per_m_K": [2.4, 3.5, 4.0], "isotopically_pure_conductivity_W_per_m_K": 3.3, "conductivity_in_100_nm_grains_W_per_m_K": 2.3, "conductivity_by_axis_within_one_100_nm_grain_W_per_m_K": {"a": 2.4, "b": 1.8, "c": 2.5}, "frequency_below_which_heat_is_carried_in_100_nm_grains_cm-1": {"50%": 56, "90%": 178}, "percent_of_heat_by_the_lowest_three_branches_in_100_nm_grains": 74, "lattice_thermal_diffusivity_mm2_per_s": 1.2, "isochoric_heat_capacity_MJ_per_m3_K": 2.7, "heat_carriers": {"median_free_path_nm": 43, "median_speed_km_per_s": 2.8, "median_lifetime_ps": 14, "percent_of_heat_capacity_that_carries_half_the_heat": 0.45}, "frequency_below_which_heat_is_carried_cm-1": {"50%": 46, "90%": 116}, "percent_of_heat_by_frequency_cm-1": {"0 to 50": 55, "50 to 100": 33, "100 to 150": 5, "150 to 200": 1, "200 to 250": 1, "250 to 300": 0, "300 to 350": 1, "over 350": 4}, "percent_of_heat_by_branch": {"1": 25, "2": 32, "3": 26, "4": 2, "5": 2, "6": 1, "7 to 60": 12}, "modes_that_carry_the_most_heat": [{"branch": 3, "at": "q = (1/9, 0, 0)", "equivalent_wavevectors": 2, "frequency_cm-1": 46, "speed_km_per_s": 5.3, "lifetime_ps": 27, "percent_of_heat": 4.8}, {"branch": 3, "at": "q = (1/9, 0, −1/5)", "equivalent_wavevectors": 2, "frequency_cm-1": 43, "speed_km_per_s": 5.3, "lifetime_ps": 28, "percent_of_heat": 4.8}, {"branch": 3, "at": "q = (0, 0, 1/5)", "equivalent_wavevectors": 2, "frequency_cm-1": 46, "speed_km_per_s": 5.2, "lifetime_ps": 22, "percent_of_heat": 3.9}, {"branch": 2, "at": "q = (0, 1/7, 0)", "equivalent_wavevectors": 2, "frequency_cm-1": 28, "speed_km_per_s": 3.2, "lifetime_ps": 46, "percent_of_heat": 3.5}, {"branch": 2, "at": "q = (0, 0, 1/5)", "equivalent_wavevectors": 2, "frequency_cm-1": 29, "speed_km_per_s": 3.2, "lifetime_ps": 46, "percent_of_heat": 3.1}, {"branch": 1, "at": "q = (0, 0, 1/5)", "equivalent_wavevectors": 2, "frequency_cm-1": 28, "speed_km_per_s": 3.2, "lifetime_ps": 39, "percent_of_heat": 2.6}, {"branch": 2, "at": "q = (1/9, 1/7, −1/5)", "equivalent_wavevectors": 4, "frequency_cm-1": 35, "speed_km_per_s": 3.0, "lifetime_ps": 24, "percent_of_heat": 2.5}, {"branch": 3, "at": "q = (1/9, 1/7, −1/5)", "equivalent_wavevectors": 4, "frequency_cm-1": 57, "speed_km_per_s": 4.5, "lifetime_ps": 10, "percent_of_heat": 2.4}], "heat_capacity_weighted_anharmonic_linewidth_percent_of_frequency": 3.5, "cubic_forces_at_classical_thermal_displacements_percent_of_harmonic": 16, "four_phonon_percent_of_heat_carrying_phonons_scattering": 5, "tunnelling_percent_of_conductivity": 11}, "ground_state": {"method": "r²SCAN", "program": "dft", "energy_above_hull_meV_per_atom": 0, "magnetic_order": "antiferromagnetic"}, "notes_on_the_results": {"notes": ["The direction of the lowest principal value lies along b.", "The forces are those of the antiferromagnetic state that was calculated, at 0 K. Its spins then have less symmetry than the crystal, so the fit averages the force constants over their domains, and misses the harmonic forces by 0.3%. Heat that the spins carry is left out, and so is their scattering of phonons. That scattering would lower the lattice's part, above all where the spins are disordered. In our test at 300 K, MnF₂, MnO and MnTe, and NiO and Fe₂O₃ with a U, came out at 0.7 to 1.4 times their measured conductivities, but Cr₂O₃ at 3.4 times.", "The conductivity would be 5% higher without four-phonon scattering, and unchanged in the relaxation-time approximation.", "Our own correction for the longest sound waves, which phono3py's mesh samples poorly, gives 18% of the conductivity.", "The grains' walls are taken to scatter every phonon. The conductivity in grains includes 0.36 W/(m K) of tunnelling, which was calculated again with the walls' scattering added to the modes' widths. The values by axis within one grain include tunnelling.", "Tunnelling isn't calculated again for the mean values without four-phonon scattering and with one isotope of each element, but is held at 0.36 W/(m K).", "By the fitted force constants, the lowest optical mode at Γ is 76 cm⁻¹, with 85% of its kinetic energy on La; and the lowest mode of the waves that double the cell, at q = (1/2, 1/2, 1/2), is 58 cm⁻¹, with 82% of its kinetic energy on La. A mode can be low because its atoms are heavy, so these shares needn't show which atom is held most loosely.", "A separate calculation of its harmonic spectrum, by frozen waves, found no imaginary mode at its own wavevectors.", "The remaining notes are on the crystal's structure and ground state.", "Without a U, the gap in r²SCAN of a compound with moments on an open d shell can be several times too narrow.", "The ground state leaves out spin–orbit coupling, which is strong on Ru, and can change or remove the moments, and with them the order and any gap."]}, "run_times": {"this_property": ["Drawing of randomly displaced supercells: 3 s on 4 vCPUs (AMD EPYC).", "r²SCAN single point, 40 runs (spin-polarised): from 33 s (120 atoms, 4 k-points) to 2.9 min (200 atoms, 2×2×2 k-mesh) on 16 vCPUs (AMD EPYC), summing to 49 min.", "PBEsol+U single point, 2 runs (40 atoms, spin-polarised): 14 s (16 k-points) and 37 s (90 k-points) on 16 vCPUs (AMD EPYC).", "PBEsol+U relaxation (40 atoms, 16 k-points, spin-polarised, 6 steps): 24 s on 16 vCPUs (AMD EPYC).", "PBEsol+U single point with band energies, 2 runs (40 atoms, 90 k-points, spin-polarised): 51 s (bands at 34 k-points) and 59 s (bands at 89 k-points) on 16 vCPUs (AMD EPYC).", "PBEsol+U DFPT permittivity and Born charges with their ground state (40 atoms, 48 k-points, further k-points of its own for the field's response, spin-polarised): 2.4 min on 16 vCPUs (AMD EPYC).", "phono3py and FourPhonon, phonon Boltzmann transport with three-phonon scattering and randomly sampled four-phonon processes, after a fit of force constants to given forces (20 atoms, 315 three-phonon q-points): 5.2 min on 16 vCPUs (AMD EPYC).", "Together these used 16 vCPU-hours."]}}